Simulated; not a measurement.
{"material": "amorphous Al₀.₆Zr₀.₄O₁.₇ on InAlAs₂", "family": "amorphous insulators on silicon, germanium and other cubic channels", "design": {"channel": "InAlAs2", "host": "Al", "guest": "Zr", "share": 0.4, "nitrogen": 0}, "what": "one cell of amorphous Al₀.₆Zr₀.₄O₁.₇", "formula": "Al24Zr16O68", "method": "Quenched from the melt with the learned potential PET-MAD, which also gave the vibrations, and relaxed with its cell in r²SCAN (our DFT code). The gap with vibrations is from one snapshot, so its difference from the gap at rest is noisy. A gap is at Γ. It passes over one filled level for every 20 anions, and up to as many empty ones that are spread over fewer than ten atoms. The optical permittivity is from r²SCAN in VASP.", "check_against_measurements": {"summary": "This method failed its check, against internal photoemission from one group on 12 channels and photoemission from seven groups on silicon. Between channels, a change in the insulator's conduction edge over the channel's valence edge was 0.68 eV off (root mean square), where 0.5 was allowed and predicting no change gives 0.70. A change of insulator was 0.69 eV off for electrons, against 0.64, and 0.87 for holes, against 0.92. Without silica, both were about twice as far off as predicting no change. Against internal photoemission, the conduction edges of insulators other than silica lay 0.5 eV too low on silicon, on average, and 0.5 eV too high on germanium. Barriers for holes were 0.7 eV too high on average, and Al₂O₃'s and HfO₂'s on silicon 0.9 to 2.3 eV too high. Nine of the alloy channels weren't compared, SiGe among them. The channel's gap, which the barrier for electrons subtracts, is unchecked, as are the density, the permittivity and the bonds.", "properties": {}}, "caveats": ["By our own rule, a cell is partly crystallised if its cations' strongest Bragg peak is over half a perfect crystal's. Glassy ones have 0.15 to 0.4 of it, and some lie between.", "The hybrid's gaps of these glasses can miss those of real films by about 2 eV either way. Silica's is 9.9 eV against a measured 8.9 (Afanas'ev and Stesmans, 2000)."], "quench_ps": 14.1, "partly_crystallised": false, "density_g_cm3": 4.026, "optical_permittivity_zz": 3.422, "gap_ev": {"r2scan": 4.656, "hse06": 5.784, "dielectric_dependent_pbe0": 6.965, "dielectric_dependent_pbe0_with_vibrations": 6.987}, "cations": {"Al": {"anions_around": 4.542, "median_bond_angstrom": 1.8}, "Zr": {"anions_around": 6.562, "median_bond_angstrom": 2.14}}, "largest_force_left_ev_angstrom": 0.05, "structure_from_learned_potential": {"lattice_angstrom": [[10.98, 0.0, 0.0], [0.0, 10.98, 0.0], [0.0, 0.0, 10.98]], "sites_fractional": [["O", 0.5778, 0.4872, 0.6623], ["Al", 0.721, 0.4616, 0.1226], ["O", 0.3942, 0.6226, 0.7672], ["O", 0.3889, 0.3531, 0.3262], ["Al", 0.3187, 0.7478, 0.32], ["Al", 0.8978, 0.3502, 0.6119], ["O", 0.0157, 0.4313, 0.8984], ["O", 0.0769, 0.7018, 0.5922], ["Al", 0.9173, 0.5682, 0.9309], ["O", 0.0193, 0.6491, 0.8201], ["O", 0.7881, 0.2191, 0.0642], ["Zr", 0.6236, 0.7536, 0.4551], ["Al", 0.6416, 0.1484, 0.8046], ["O", 0.8296, 0.4104, 0.2329], ["O", 0.7831, 0.113, 0.8681], ["O", 0.8001, 0.0277, 0.194], ["Al", 0.43, 0.0182, 0.887], ["Al", 0.4859, 0.6358, 0.904], ["O", 0.7454, 0.6406, 0.5512], ["O", 0.7452, 0.8947, 0.993], ["O", 0.081, 0.2142, 0.7911], ["O", 0.3432, 0.3356, 0.8342], ["O", 0.808, 0.8422, 0.7398], ["O", 0.5509, 0.4965, 0.9302], ["O", 0.9626, 0.0949, 0.9992], ["Al", 0.0737, 0.139, 0.6508], ["Zr", 0.3765, 0.45, 0.6776], ["O", 0.2884, 0.8445, 0.6368], ["O", 0.7972, 0.1229, 0.4164], ["O", 0.6849, 0.6181, 0.1255], ["O", 0.833, 0.3352, 0.7585], ["O", 0.1633, 0.9673, 0.1372], ["O", 0.9702, 0.4927, 0.6279], ["Al", 0.4276, 0.7754, 0.7297], ["Zr", 0.691, 0.4629, 0.8087], ["Zr", 0.7955, 0.2172, 0.2482], ["O", 0.586, 0.9842, 0.7845], ["O", 0.1485, 0.9277, 0.9085], ["O", 0.3201, 0.5337, 0.504], ["O", 0.5911, 0.3576, 0.1372], ["Zr", 0.2723, 0.8358, 0.0252], ["O", 0.4404, 0.7772, 0.418], ["Al", 0.5926, 0.9911, 0.6136], ["Zr", 0.3255, 0.0281, 0.2187], ["O", 0.9643, 0.2149, 0.5634], ["O", 0.6135, 0.303, 0.8381], ["O", 0.3571, 0.5975, 0.2653], ["O", 0.3915, 0.6814, 0.0184], ["Zr", 0.2286, 0.3089, 0.1635], ["Al", 0.6893, 0.8626, 0.8411], ["O", 0.52, 0.1414, 0.926], ["Zr", 0.9026, 0.2683, 0.9178], ["Al", 0.6667, 0.5003, 0.5284], ["Al", 0.1081, 0.047, 0.0122], ["O", 0.653, 0.1455, 0.6332], ["O", 0.2713, 0.9447, 0.4076], ["Al", 0.6955, 0.2173, 0.496], ["Zr", 0.8426, 0.948, 0.3759], ["O", 0.2151, 0.1772, 0.3017], ["Al", 0.8077, 0.0524, 0.0258], ["O", 0.9749, 0.2409, 0.286], ["O", 0.5676, 0.552, 0.4156], ["Zr", 0.3535, 0.1845, 0.4677], ["Zr", 0.7768, 0.7681, 0.1344], ["O", 0.7057, 0.8048, 0.3025], ["O", 0.3623, 0.8687, 0.8459], ["O", 0.0896, 0.3727, 0.4271], ["Zr", 0.8961, 0.7075, 0.6665], ["Al", 0.4183, 0.5023, 0.38], ["O", 0.3506, 0.8437, 0.2007], ["O", 0.1869, 0.1701, 0.539], ["Al", 0.3115, 0.581, 0.1129], ["O", 0.7601, 0.3676, 0.5259], ["O", 0.4547, 0.1151, 0.3219], ["O", 0.6331, 0.2621, 0.352], ["Al", 0.0664, 0.507, 0.7651], ["Al", 0.3849, 0.8971, 0.5159], ["Zr", 0.4821, 0.3184, 0.9788], ["Al", 0.2237, 0.9407, 0.7625], ["Al", 0.988, 0.4087, 0.2955], ["Al", 0.5041, 0.2639, 0.2508], ["O", 0.382, 0.9868, 0.0385], ["O", 0.9208, 0.6528, 0.0703], ["O", 0.4233, 0.3103, 0.5719], ["O", 0.3996, 0.2167, 0.1271], ["Al", 0.23, 0.2217, 0.8525], ["O", 0.0975, 0.9798, 0.6637], ["O", 0.1829, 0.6811, 0.1061], ["Zr", 0.0381, 0.672, 0.2212], ["O", 0.688, 0.9258, 0.4976], ["O", 0.3314, 0.4318, 0.0666], ["O", 0.1928, 0.47, 0.6797], ["O", 0.1662, 0.7225, 0.3705], ["Al", 0.0706, 0.1904, 0.4125], ["O", 0.0233, 0.0213, 0.41], ["O", 0.9861, 0.5635, 0.3581], ["O", 0.8023, 0.4417, 0.98], ["O", 0.9196, 0.8326, 0.5021], ["Zr", 0.1032, 0.8744, 0.5004], ["O", 0.3023, 0.0848, 0.7998], ["O", 0.8031, 0.6067, 0.8132], ["Zr", 0.127, 0.5449, 0.5009], ["O", 0.5734, 0.7511, 0.8422], ["O", 0.1846, 0.1976, 0.0108], ["O", 0.1049, 0.4436, 0.1842], ["O", 0.4464, 0.0412, 0.5555], ["O", 0.931, 0.8155, 0.241], ["O", 0.5228, 0.8312, 0.6136]]}, "structure_after_r2scan": {"lattice_angstrom": [[11.022, 0.047, -0.002], [0.047, 10.861, -0.039], [-0.002, -0.039, 11.01]], "sites_fractional": [["O", 0.5781, 0.4934, 0.6611], ["Al", 0.7201, 0.4614, 0.1217], ["O", 0.3959, 0.6221, 0.7718], ["O", 0.3885, 0.3548, 0.3281], ["Al", 0.3138, 0.7588, 0.3243], ["Al", 0.896, 0.349, 0.6134], ["O", 0.0128, 0.431, 0.8957], ["O", 0.0771, 0.7006, 0.5936], ["Al", 0.9137, 0.5682, 0.9279], ["O", 0.0156, 0.6503, 0.819], ["O", 0.7897, 0.2208, 0.0651], ["Zr", 0.6245, 0.7529, 0.4527], ["Al", 0.64, 0.1495, 0.803], ["O", 0.8281, 0.4109, 0.233], ["O", 0.7807, 0.116, 0.8681], ["O", 0.7993, 0.0264, 0.1926], ["Al", 0.4334, 0.02, 0.8886], ["Al", 0.488, 0.6371, 0.9075], ["O", 0.7469, 0.64, 0.5479], ["O", 0.7445, 0.8963, 0.9911], ["O", 0.0823, 0.2128, 0.7909], ["O", 0.3402, 0.3379, 0.8388], ["O", 0.8046, 0.8443, 0.7367], ["O", 0.5532, 0.4966, 0.934], ["O", 0.9611, 0.0925, 0.9973], ["Al", 0.0773, 0.1389, 0.6491], ["Zr", 0.3772, 0.4508, 0.6797], ["O", 0.2931, 0.8419, 0.6401], ["O", 0.7994, 0.1235, 0.4156], ["O", 0.6841, 0.62, 0.1241], ["O", 0.8292, 0.3328, 0.7579], ["O", 0.1652, 0.9693, 0.1363], ["O", 0.9714, 0.4904, 0.6277], ["Al", 0.4309, 0.775, 0.7313], ["Zr", 0.6881, 0.4613, 0.8075], ["Zr", 0.7951, 0.2171, 0.2484], ["O", 0.5835, 0.9859, 0.7829], ["O", 0.1504, 0.9298, 0.9076], ["O", 0.3214, 0.5336, 0.5079], ["O", 0.5905, 0.3568, 0.1374], ["Zr", 0.2732, 0.8367, 0.0249], ["O", 0.443, 0.7747, 0.4173], ["Al", 0.5923, 0.9901, 0.6118], ["Zr", 0.3284, 0.0303, 0.2143], ["O", 0.9684, 0.2161, 0.5627], ["O", 0.5974, 0.3043, 0.8249], ["O", 0.3541, 0.6026, 0.269], ["O", 0.3923, 0.682, 0.0201], ["Zr", 0.2275, 0.3124, 0.1666], ["Al", 0.6889, 0.8635, 0.8404], ["O", 0.527, 0.1403, 0.9338], ["Zr", 0.9017, 0.267, 0.9172], ["Al", 0.6661, 0.5005, 0.5277], ["Al", 0.1069, 0.0482, 0.0129], ["O", 0.6531, 0.144, 0.6311], ["O", 0.2709, 0.9283, 0.4064], ["Al", 0.6951, 0.216, 0.495], ["Zr", 0.8437, 0.946, 0.3764], ["O", 0.2162, 0.1762, 0.3014], ["Al", 0.8059, 0.0533, 0.0253], ["O", 0.9746, 0.2397, 0.2862], ["O", 0.5677, 0.5501, 0.4144], ["Zr", 0.3561, 0.1878, 0.467], ["Zr", 0.7776, 0.7702, 0.1342], ["O", 0.709, 0.8044, 0.303], ["O", 0.3644, 0.8692, 0.8477], ["O", 0.0966, 0.3707, 0.4224], ["Zr", 0.8943, 0.7073, 0.6651], ["Al", 0.4169, 0.507, 0.3814], ["O", 0.3528, 0.8441, 0.1987], ["O", 0.1903, 0.1675, 0.5375], ["Al", 0.3132, 0.5855, 0.1168], ["O", 0.7599, 0.3665, 0.5264], ["O", 0.4544, 0.1146, 0.3216], ["O", 0.6316, 0.2614, 0.3522], ["Al", 0.0667, 0.5071, 0.7646], ["Al", 0.386, 0.8932, 0.5181], ["Zr", 0.4802, 0.3196, 0.9788], ["Al", 0.2271, 0.9411, 0.7634], ["Al", 0.9861, 0.4081, 0.2967], ["Al", 0.5038, 0.2648, 0.2508], ["O", 0.383, 0.9889, 0.038], ["O", 0.9191, 0.6515, 0.0684], ["O", 0.4273, 0.3091, 0.5752], ["O", 0.3974, 0.2176, 0.1285], ["Al", 0.2285, 0.2236, 0.8552], ["O", 0.102, 0.9788, 0.6634], ["O", 0.1828, 0.6834, 0.1065], ["Zr", 0.0379, 0.6654, 0.2194], ["O", 0.6877, 0.9263, 0.4958], ["O", 0.3297, 0.4339, 0.0708], ["O", 0.1933, 0.4691, 0.6806], ["O", 0.1633, 0.7167, 0.3708], ["Al", 0.0735, 0.189, 0.4104], ["O", 0.0254, 0.0194, 0.4103], ["O", 0.9838, 0.5625, 0.3609], ["O", 0.7996, 0.4404, 0.978], ["O", 0.9193, 0.8316, 0.503], ["Zr", 0.1027, 0.8706, 0.501], ["O", 0.3053, 0.0871, 0.8021], ["O", 0.8011, 0.6049, 0.8088], ["Zr", 0.1274, 0.5434, 0.5008], ["O", 0.574, 0.7519, 0.8439], ["O", 0.1824, 0.2007, 0.0128], ["O", 0.0994, 0.4472, 0.1832], ["O", 0.4456, 0.04, 0.5526], ["O", 0.9316, 0.8123, 0.2408], ["O", 0.5249, 0.8293, 0.6141]]}, "run_times": ["r²SCAN and HSE06 on the channel's crystal in our DFT code (8 atoms): 322 s on 16 vCPUs (Intel Xeon).", "melt, quench and vibrations of the glass with PET-MAD, 6 runs (108 atoms): 985 to 3,198 s each on 4 vCPUs (AMD EPYC, Intel Xeon).", "r²SCAN relaxation of the glass in our DFT code, 6 runs (108 atoms): 69 to 282 s each on 16 vCPUs (AMD EPYC, Intel Xeon).", "levels of the glass in our DFT code, once with HSE06 and twice with dielectric-dependent PBE0, 6 runs (108 atoms): 236 to 320 s each on 16 vCPUs (AMD EPYC).", "melt and quench of the insulator on the channel with PET-MAD, 10 runs (254 atoms): 1,048 to 1,678 s each on 16 vCPUs (AMD EPYC).", "r²SCAN relaxation of the stack in our DFT code, 10 runs (254 atoms): 205 to 710 s each on 16 vCPUs (AMD EPYC, Intel Xeon)."]}